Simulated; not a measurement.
{"formula": "La2Ag2O2TeSe", "space_group": "P4mm", "property": "point defect", "of": {"defect": "N on Se's site"}, "method": {"name": "DD-RSH-CAM supercell at one k-point, with the atoms held where r²SCAN left them after a search in PBEsol, and corrected for its size", "program": "VASP 6.6.1, with our DFT code for the band gap and the permittivities, and pydefect 0.10.1 for the correction", "known_error": "Four deep acceptors' levels were 0.4 to 1.2 eV deeper than measured."}, "notes": ["Charges from +1 to −1 were calculated, in a supercell of 64 atoms whose images lie 11.8 Å apart. There, at one mean-value k-point, away from Γ, VASP relaxed eleven defect structures with PBEsol, and then, with r²SCAN, the best at each charge that the defect held. A relaxation stops, often at its first step in the second functional, once it is predicted to gain under 4 meV more in the first or 8 meV in the second, and that gain is counted. One that runs out of steps may have up to 50 meV left. The size correction (after Kumagai and Oba) uses a static permittivity of 17 to 23 by axis.", "Only the nearest neighbours are listed, so longer bonds may be left out.", "In our tests on nine oxides of Zn, Cd or main-group metals, DD-RSH-CAM's gap was always wider than the measured one, by 0.7 eV on average. So this gap may be too wide, and levels may lie nearer one edge or both than is given.", "The remaining notes are on the crystal's structure and ground state.", "r²SCAN puts Cu's and Ag's filled d levels too high, so such a compound's gap is typically 0.6 to 1.1 eV too narrow, and can close.", "With spin–orbit coupling a gap in r²SCAN is usually too narrow, so it needn't be nearer the real one than the gap without."], "structure": {"cell": {"a": 4.183, "c": 9.701}, "sites": [["Ag", "2c", 0.5, 0, 0], ["La", "1a", 0, 0, 0.3555], ["La", "1b", 0.5, 0.5, 0.5995], ["O", "2c", 0.5, 0, 0.4788], ["Te", "1a", 0, 0, 0.7943], ["Se", "1b", 0.5, 0.5, 0.1888]], "relaxed_in": "r²SCAN", "starting_structure": "a calculated one from the Open Quantum Materials Database"}, "values": {"host_band_gap_eV": 2.36, "stable_charges": [0, -1], "further_charges_may_be_stable": true, "transition_levels": [{"charges": "0/-1", "above_valence_band_eV": 0.8, "below_conduction_band_eV": 1.56}]}, "ground_state": {"method": "r²SCAN", "program": "our DFT code", "energy_above_hull_meV_per_atom": 3, "magnetic_order": "none"}, "notes_on_the_results": {"notes": ["VASP then ran DD-RSH-CAM on three of the defect's structures and on the perfect cell, with the atoms held. Those are the states that were stable in r²SCAN or might become so, and the hybrid hasn't tested any other charge. The valence-band top is the perfect cell's highest level, moved by r²SCAN's step from its k-point to the true top, and the gap of 2.4 eV is DD-RSH-CAM's by our DFT code. These values leave out spin–orbit coupling, which narrows the ground state's gap by 0.19 eV. DD-RSH-CAM's share of exact exchange falls from 100% at short range to 14% at long range, which is the inverse of the crystal's electronic permittivity, and is half way between at 0.4 Å.", "As the Fermi level rises through the gap, the defect's charge goes from 0 to −1. (0/−1) lies 0.80 eV above the valence-band top and 1.56 eV below the conduction-band bottom. No positive state was found to be stable in the gap (but no starting structure put a second hole into the first one's distortion).", "Counting from the valence-band top, the study from r²SCAN's energies, in HSE06's gap of 2.0 eV, has (0/−1) at 0.35 eV. That puts (0/−1) 1.70 eV below HSE06's conduction-band bottom. That study's energy at a charge of 0 isn't plain r²SCAN's, whose self-interaction tends to spread a carrier. The trapped hole's energy is taken from its orbital, as calculated in the same structure without that carrier.", "At a charge of −1, it has 3 Ag at 2.21 to 2.41 Å and 2 La at 2.62 Å, where Se had 4 Ag at 2.78 Å and 4 La at 3.37 Å (of which 1 Ag is now 3.94 Å away and 2 La are now 3.86 Å away), and lies 0.8 Å off the site, and 2 Ag atoms have moved 0.7 to 1.0 Å towards the defect's site. At a charge of 0, with one unpaired electron and 74% of the atoms' spin on one N, it has 3 Ag at 2.24 to 2.37 Å and 2 La at 2.74 to 2.78 Å, where Se had 4 Ag at 2.78 Å and 4 La at 3.37 Å (of which 1 Ag is now 3.81 Å away and 2 La are now 3.96 Å away), and lies 0.8 Å off the site, and 2 Ag atoms have moved 0.7 to 0.8 Å towards the defect's site.", "With self-interaction taken out, the study in r²SCAN traps a hole 0.35 eV from the valence-band top, at a charge of 0. Methods can differ by half an eV or more on such a carrier, even on one structure."]}, "run_times": {"this_property": ["Our DFT code, r²SCAN DFPT permittivity and Born charges with their ground state (8 atoms, 100 k-points, further k-points of its own for the field's response): 84 s on 4 vCPUs (AMD EPYC).", "Our DFT code, RPA@r²SCAN dielectric matrix at one q-point with its ground state (8 atoms, 4 k-points, 708 empty bands, 150 eV screening cutoff): 8 s on 16 vCPUs (AMD EPYC).", "Our DFT code, DD-RSH-CAM single point (8 atoms, 64 k-points): 40 s on 16 vCPUs (AMD EPYC).", "Our DFT code, DD-RSH-CAM's screened stand-in single point with band energies (8 atoms, 64 k-points, bands at 1 k-point): 59 s on 16 vCPUs (AMD EPYC).", "Our DFT code, r²SCAN single point (8 atoms, 64 k-points): 11 s on 4 vCPUs (AMD EPYC).", "Our DFT code, HSE06 single point with band energies (8 atoms, 64 k-points, bands at 1 k-point): 46 s on 16 vCPUs (AMD EPYC).", "Our DFT code, r²SCAN single point with band energies (8 atoms, 147 k-points, bands at 4 k-points): 12 s on 4 vCPUs (AMD EPYC).", "Our DFT code, r²SCAN DFPT Γ-point phonons, permittivity and Born charges with their ground state (8 atoms, 100 k-points, further k-points of its own for the field's response): 39 s on 16 vCPUs (AMD EPYC).", "pydefect, finite-size charge corrections, 13 runs: 2 to 3 s each on 4 vCPUs, summing to 27 s.", "Its runs, timed or not, include those on the perfect crystal, and the semilocal search for the defect's structures."]}}